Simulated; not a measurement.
{"formula": "Zr2ON2", "space_group": "Cc", "property": "Bader charges", "method": {"name": "r²SCAN, with Bader's analysis of the density", "program": "our DFT code", "known_error": "In our tests on over 100 crystals, our DFT code's and VASP's mean charges of an element differed by 0.01 e in the median, and by about 0.3 e at most, in perchlorates, where our DFT code's match a calculation with all the electrons."}, "notes": ["A Bader charge is not an oxidation state: in a salt it's usually smaller, and in an alloy it also counts how the atoms share the space.", "Our own script averages the atoms' charges, and gives any maximum of the density on a bond between two like atoms of a non-metal or metalloid to those atoms.", "The remaining notes are on the crystal's structure and ground state.", "The gap in r²SCAN is typically 20 to 30% too narrow, by our tests."], "structure": {"cell": {"a": 9.452, "b": 5.573, "c": 5.867, "beta": 123.4}, "sites": [["Zr", "4a", 0, 0.2325, 0], ["Zr", "4a", 0.2101, 0.2613, 0.6497], ["O", "4a", 0.4452, 0.0958, 0.8382], ["N", "4a", 0.0924, 0.047, 0.8098], ["N", "4a", 0.2431, 0.3999, 0.3275]], "relaxed_in": "r²SCAN", "starting_structure": "a calculated one from the Materials Project"}, "values": {"mean_charges_e": {"Zr": 2.45, "O": -1.4, "N": -1.75}, "mean_basin_volumes_Å3": {"Zr": 10.9, "O": 13.4, "N": 14.6}}, "ground_state": {"method": "r²SCAN", "program": "our DFT code", "energy_above_hull_meV_per_atom": 84, "magnetic_order": "none"}, "notes_on_the_results": {"notes": ["The remaining notes are on the crystal's structure and ground state.", "The crystal lies 84 meV per atom above another structure of this formula, one from the Materials Project in space group P1."]}, "run_times": {"this_property": ["Our DFT code, r²SCAN single point with Bader charges (10 atoms, 300 k-points): 30 s on 4 vCPUs (Intel Xeon)."]}}